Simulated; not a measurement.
{"formula": "CaCuP", "space_group": "P-6m2", "property": "orbital make-up of the electronic states", "method": {"name": "r²SCAN, with Löwdin's projections of the states", "program": "our DFT code", "known_error": "In our tests on 61 crystals, our DFT code and VASP agreed within 0.05 eV on a centre and 1 point on a share nine times in ten, but another choice of orbitals often changes a share by 10 to 60% of itself, and typically moves a centre by 0.1 eV, or by 0.3 for an early metal's d and 0.7 for a metal's p."}, "notes": ["Our DFT code projects the states on free atoms' orbitals, made orthogonal by Löwdin's method, and our own script averages over energy, so counts and shares are approximate.", "A shell's centre is the mean energy of the middle 80% of its filled states, over all its element's atoms, and its marks are the means around their 10% and 90% points. Its count includes its share of the bonds, so a formally empty shell has one too.", "Energies are from the Fermi level, and states are counted down to −12 eV, or −17 for P 3p. A shell may have gaps between its marks, so its centre is a mean and needn't be a level. Weight in a distant band can pull a mark far out, and the centre too.", "Densities of states are of both spins, and are converged to about 5%, except beside narrow peaks and in dips. Those at the Fermi level are averaged over about 0.1 eV, so beside a steep edge they take in its tail.", "The rest of the states lies in shells that aren't named, such as most elements' outer s, or in no orbital, as between the atoms. Most metals' empty p shells aren't projected on, so their neighbours' counts and shares take in part of that weight.", "The empty d shell of Ca is projected on for the shares, and not for the counts.", "The d shell of Ca is wide enough to take in part of the neighbours' states, so its weight at the Fermi level can be too high."], "caution": "The crystal's structure or ground state is in some doubt; see the notes after the results.", "values": {"filled_shells": {"Cu 3d": {"electrons_per_atom": 9.8, "centre_eV": -3.54, "lower_mark_eV": -4.6, "upper_mark_eV": -2.2}, "P 3p": {"electrons_per_atom": 4.7, "centre_eV": -3.28, "lower_mark_eV": -5.5, "upper_mark_eV": -1.1}}, "states_at_the_fermi_level_per_eV_per_atom": 0.28, "mean_states_per_eV_per_atom_in_ranges_from_the_fermi_level": {"−1.5 to 0 eV": 0.33, "−0.3 to 0 eV": 0.21, "0 to 0.3 eV": 0.27, "0 to 1.5 eV": 0.27}, "shares_at_the_fermi_level_percent": {"Ca 3d": 40, "P 3p": 19, "Cu 3d": 10, "the rest": 31}, "states_at_the_fermi_level_per_eV_per_atom_of_its_element": {"Ca 3d": 0.34, "Cu 3d": 0.081, "P 3p": 0.16}}, "structure": {"cell": {"a": 3.962, "c": 4.087}, "sites": [["Ca", "1a", 0, 0, 0], ["Cu", "1d", "1/3", "2/3", 0.5], ["P", "1f", "2/3", "1/3", 0.5]], "relaxed_in": "r²SCAN", "starting_structure": "a calculated one from the Alexandria database"}, "ground_state": {"method": "r²SCAN", "program": "our DFT code", "energy_above_hull_meV_per_atom": 33, "magnetic_order": "none"}, "notes_on_the_results": {"notes": ["Within 1.5 eV of the Fermi level the density of states, per eV and atom and averaged over about 0.1 eV, is highest (0.62) at the lower end of that range. Within 1.5 eV of the Fermi level it is lowest (0.15) at −0.35 eV.", "The remaining notes are on the crystal's structure and ground state.", "The crystal lies 33 meV per atom above another structure of this formula, one from the Materials Project in space group P6_3/mmc."]}, "run_times": {"this_property": ["Our DFT code, r²SCAN single point with density of states, 2 runs (3 atoms, 900 k-points, 5,776-point k-mesh for the density of states): 16 to 29 s each on 4 vCPUs.", "Of these, the runs added for the analysis of the shells (methods run: r²SCAN) used 64 vCPU-seconds.", "Of these, the runs added for the analysis of the Fermi level (methods run: r²SCAN) used 1.9 vCPU-minutes.", "A calculation may also rest on runs that weren't added for it."]}}